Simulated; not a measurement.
{"formula": "V2O3", "space_group": "C2/c", "property": "magnetic ground state among collinear orders", "method": {"name": "r²SCAN+U (U = 1 eV on V)", "program": "dft", "known_error": "On oxides and halides with a U in our tests, it told rightly whether a magnet has a net moment or is an antiferromagnet in 158 of 184, missed measured ordered moments by 0.3 μB on average, and gave an order to 10 of 11 that really have none."}, "notes": ["The moments are spins alone, and a site's is that within a sphere whose radius is about 0.4 of its atom's shortest bond.", "In our tests on oxides, the gap in r²SCAN with a U missed measured ones by 0.5 eV on average, and was about as often too wide as too narrow.", "With a U, an order of the d orbitals can distort a crystal far more than it really does."], "caution": "Some of these results are doubtful; see the notes after them.", "structure": {"cell": {"a": 8.631, "b": 5.074, "c": 5.545, "beta": 123.34}, "sites": [["V", "8f", 0.0955, 0.2469, 0.0482], ["O", "4e", 0, 0.0696, 0.25], ["O", "8f", 0.1527, 0.4, 0.7579]], "relaxed_in": "r²SCAN+U (U = 1 eV on V)", "starting_structure": "a measured one from the Crystallography Open Database"}, "values": {"magnetic_order": "antiferromagnetic", "kind_of_order_is_decided_in_this_method": false, "net_moment_μB_per_formula_unit": 0.0, "site_moments_μB": {"V": [1.46, -1.46]}, "list_of_orders": [{"order": "spins opposed in all of the V–V pairs at 2.79 Å, 2/3 at 2.95 Å and 1/3 at 3.72 Å", "energy_meV_per_magnetic_atom": -2.0}, {"order": "spins opposed in all of the V–V pairs at 2.79 Å, all at 2.95 Å and none at 3.72 Å", "energy_meV_per_magnetic_atom": -1.9}, {"order": "spins opposed in all of the V–V pairs at 2.79 Å, 1/3 at 2.95 Å and 2/3 at 3.72 Å", "energy_meV_per_magnetic_atom": -0.6}, {"order": "parallel spins", "energy_meV_per_magnetic_atom": 0}, {"order": "the ground state's order (spins opposed in none of the V–V pairs at 2.79 Å, 2/3 at 2.95 Å and 2/3 at 3.72 Å)", "energy_meV_per_magnetic_atom": 1.0}]}, "measured": ["The measured magnetic order is antiferromagnetic, in alternating ferromagnetic layers normal to the 5.0 Å axis, at 77 K, by neutron diffraction, on a powder and single crystals (Moon, Journal of Applied Physics, 1970).", "The measured ordered moment of its V atoms is 1.2 μB, at a low temperature, by neutron diffraction, on a powder and single crystals (Moon, Journal of Applied Physics, 1970).", "A real order can be non-collinear, or repeat over a longer distance than any of the few arrangements that are calculated.", "An ordered moment that is measured by neutrons includes the orbital part, and in an antiferromagnet is lowered by zero-point fluctuations of the spins, while a calculated one is the spin within a sphere."], "ground_state": {"method": "r²SCAN+U", "program": "dft", "energy_above_hull_meV_per_atom": 0}, "notes_on_the_results": {"notes": ["By their coarse meshes of k-points, the list's energies can be several meV off.", "The crystal's relaxation began in space group R-3c with 10 atoms in the primitive cell, and didn't keep that symmetry.", "The magnetic order is undecided, since the states that were compared may fill their orbitals differently. The values are for the one that ends lowest. Spins are parallel out to 2.77 Å, and opposed in all of the V–V pairs at 2.88 Å and in all at 2.94 Å. The spins form alternating (010) layers, 2.5 Å apart.", "This is the lowest state found from 13 collinear starts. The list's distances and energies, per V, are from rougher runs with fewer k-points, on the structure relaxed from parallel spins. With the two compared states relaxed and with the full k-points, this state lies 28 meV per V below parallel spins. The order that is lowest in the list was relaxed too, and ended clearly higher. The list leaves out further states, from +1.3 up. In the list, the state at 0 is a metal.", "This order ends lower than in the list, after a relaxation that strains the crystal by up to 2.5% and shifts atoms by up to 0.07 Å.", "This order drops a symmetry axis through the V ions, whose partly filled d level can then take a filling of its orbitals that parallel spins may have missed. So its difference from parallel spins may not be a coupling of the spins, and the order is in doubt.", "The electrons with a U may settle in several states, and this is the lowest that a search found in this cell. The orbitals with a U have less symmetry than the starting structure, and the atoms were free to follow."]}}